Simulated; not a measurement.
{"series": "The residual resistivity of amorphous Ti–W–N with Ti:W about 2:3", "what_changes": "the share of N", "about": "These values are gathered from the members' own records, and the series may have further members that aren't given here. A pair of members is compared in the methods that have both. The methods disagree on it if two put it in opposite orders, each by more than any stated margin, and it's otherwise too close to tell if one is within that margin. Signs are counted likewise. A percentage is null where the mean size is within the margin. Agreement between methods doesn't show that they're right.", "quantities": [{"quantity": "the residual resistivity, in µΩ·cm", "methods_and_checks": ["The Kubo–Greenwood formula on plane-wave DFT in VASP, with our own extrapolation from an added scattering rate η to none, in three glasses of about 140 atoms that a learned potential quenched, with their atoms at rest after relaxations by a learned potential and then PBEsol. The cells' scatter leaves a value unsure by several per cent or more, in all the methods alike, so close members' order is unsure. We haven't tested the size of the glass's cell, or the speed of its quench. This method missed its lab check on glasses. r²SCAN (or PBEsol, for one with moments) was off by a factor of 1.5 on average, where our limit for passing is 1.35, against the measured resistivities of 14 amorphous alloys of transition metals with Si, Al or N. It was too low for 12 of them, and sevenfold too low for the richest in Si. It also put two of Ti with Si in the wrong order, among three pairs that differ only in composition. All were of two elements, only one had N, and none had Cu, Ru, Rh, Ir, B, C, O or two transition metals."], "members": [{"member": "10.0 at.% N", "note": "Its elements have begun to part, on the scale of the whole cell, so the value may depend on the cell's size.", "r²SCAN": 149.0, "PBEsol": 139.0, "LDA": 135.0}, {"member": "25.0 at.% N", "note": "Its elements have begun to part, on the scale of the whole cell, so the value may depend on the cell's size.", "r²SCAN": 187.0, "PBEsol": 173.0, "LDA": 169.0}, {"member": "40.0 at.% N", "note": "Its elements have begun to part, on the scale of the whole cell, so the value may depend on the cell's size.", "r²SCAN": 241.0, "PBEsol": 225.0, "LDA": 222.0}], "agreement": {"margin": 10.0, "all methods": {"on_each_member's_sign": {"agree": 3, "disagree": 0}, "on_each_pair's_order": {"agree": 3, "disagree": 0}}, "PBEsol against r²SCAN": {"on_each_member's_sign": {"agree": 3, "disagree": 0}, "on_each_pair's_order": {"agree": 3, "disagree": 0}, "mean_difference": -13.3, "mean_absolute_difference_as_percent_of_the_mean_size": 6.9, "mean_absolute_difference_in_changes_between_members_as_percent_of_their_mean_size": 6.5}, "LDA against r²SCAN": {"on_each_member's_sign": {"agree": 3, "disagree": 0}, "on_each_pair's_order": {"agree": 3, "disagree": 0}, "mean_difference": -17.0, "mean_absolute_difference_as_percent_of_the_mean_size": 8.8, "mean_absolute_difference_in_changes_between_members_as_percent_of_their_mean_size": 5.4}}}]}